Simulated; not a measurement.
{"formula": "HgNpVI6", "space_group": "P312", "property": "electric field gradients and quadrupole couplings", "method": {"name": "r²SCAN+U+rVV10 (U = 1 eV on V)", "program": "dft", "known_error": "These runs use the DFT code's usual PAW data, as the ground state did."}, "notes": ["The gradients are for atoms at rest. Vzz is the tensor's principal value of largest size. A coupling is the size of eQVzz/h, for the isotope's tabulated quadrupole moment Q (Stone, IAEA, INDC(NDS)-0833, 2021).", "Spin–orbit coupling is left out, which can move the gradients at and beside Hg, Np and I. In our tests it moved some heavy elements' by next to nothing, and Bi's in Bi₂Se₃ by over half.", "We haven't compared a gradient at Hg with measurement, so the known error doesn't cover it.", "The gradients are those of the magnetic state, whose order, uneven filling of the orbitals or slight distortion can give a site a gradient or an asymmetry that the structure's symmetry forbids. Where it makes a site's atoms differ, the largest is given. An NQR line leaves out the hyperfine field of that order, which would split it.", "The remaining notes are on the crystal's structure and ground state.", "A partly filled 5f shell has several states in r²SCAN, and a calculation can end in one that is up to 0.1 eV per atom above the lowest, with another gap and another ranking of the magnetic orders.", "The ground state's moments on neptunium are the spins alone, without the orbital moments that spin–orbit coupling brings. The real moments on neptunium, and their order, may be quite different, or they may vanish.", "r²SCAN puts the filled 5f levels of neptunium too high and the empty ones too low, so the real gap may be much wider than r²SCAN's, as it was by 1.5 to 2 eV in our tests of three dioxides.", "The ground state leaves out spin–orbit coupling, which may narrow its gap.", "r²SCAN+U+rVV10 can choose the wrong magnetic order, or give one to a crystal that really has none."], "caution": "The crystal's structure or ground state is in some doubt; see the notes after the results.", "structure": {"cell": {"a": 7.286, "c": 8.678}, "sites": [["Hg", "1a", 0, 0, 0], ["Np", "1d", "1/3", "2/3", 0.5], ["V", "1f", "2/3", "1/3", 0.5], ["I", "6l", 0.3535, 0.0153, 0.6967]], "relaxed_in": "r²SCAN+U+rVV10 (U = 1 eV on V)", "starting_structure": "a calculated one from the Alexandria database"}, "values": {"sites": {"Hg": {"Vzz_1e21_V_per_m2": -3.32, "asymmetry": 0.0, "Vzz_axis": "along c", "isotope": "201Hg", "quadrupole_coupling_size_MHz": 31.1, "highest_NQR_line_MHz": 15.5}, "Np": {"Vzz_1e21_V_per_m2": null}, "V": {"Vzz_1e21_V_per_m2": -0.43, "asymmetry": 0.0, "isotope": "51V", "quadrupole_coupling_size_MHz": 0.543, "highest_NQR_line_MHz": 0.116}, "I": {"Vzz_1e21_V_per_m2": -20.9, "asymmetry": 0.27, "isotope": "127I", "quadrupole_coupling_size_MHz": 348, "highest_NQR_line_MHz": 103}}}, "ground_state": {"method": "r²SCAN+U+rVV10", "program": "dft", "energy_above_hull_meV_per_atom": 135, "magnetic_order": "ferromagnetic", "kind_of_order_is_decided_in_this_method": false}, "notes_on_the_results": {"notes": ["In 10²¹ V/m², Vzz comes out as +0.43 (asymmetry 0.00) at Np. That isn't given as a value, since the f shell may be partly filled, and this calculation can't be relied on for which of its orbitals are filled.", "The remaining notes are on the crystal's structure and ground state.", "The crystal's strongest bonds, judged by their lengths, formed layers before its relaxation, and now form a three-dimensional network."]}, "run_times": {"this_property": ["r²SCAN+U+rVV10 single point with electric field gradients (9 atoms, 192 k-points, spin-polarised): 3.5 min on 4 vCPUs (Intel Xeon)."]}}